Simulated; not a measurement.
{"material": "amorphous Sn₀.₈Ga₀.₂O₁.₉ on GaN", "family": "amorphous insulators on GaN and silicon carbide", "design": {"channel": "GaN", "host": "Sn", "guest": "Ga", "share": 0.2, "nitrogen": 0}, "what": "one periodic stack of amorphous Sn₀.₈Ga₀.₂O₁.₉ and GaN(0001), with two interfaces", "formula": "Ga128Sn32H18N120O85", "method": "Quenched from the melt with the learned potential PET-MAD, and partly relaxed in r²SCAN with the channel's inner planes held. The barriers use this stack's line-up, HSE06 edges for the channel, and dielectric-dependent PBE0 edges for the vibrating glass. The channel is two mirrored halves, whose backs are capped with hydrogen and face each other across a gap.", "check_against_measurements": {"summary": "Barriers for holes were compared with 18 photoemission values from three groups, mostly of simple oxides on GaN. A change of insulator within one group's values was 0.63 eV off, against 1.03 eV for predicting no change, but among the metal oxides alone it was hardly better than predicting no change. Barriers for electrons failed the same check (1.6 eV off, no better than no change), and oxynitrides, the interface's own dipole and the other properties are unchecked.", "properties": {"barrier for holes": {"bar": "missed, with an error in a change of 0.63 eV, where 0.5 was allowed and predicting no change gives 1.03", "least_change_taken_as_resolved": "0.65 eV"}}, "failed": {"barrier for electrons": "an error in a change of 1.63 eV, against a bar of 0.50 and 1.60 for predicting no change"}}, "caveats": ["The hybrid's gaps of these glasses can miss those of real films by about 2 eV either way. Silica's is 9.9 eV against a measured 8.9 (Afanas'ev and Stesmans, 2000), and MgO's barriers on GaN are 2.3 eV for holes and 0.1 for electrons, against a measured 1.2 and 2.8 (Supardan and colleagues, 2019)."], "caution": "Some of these results are doubtful; see the notes after them.", "quench_ps": 13.8, "barriers_ev": {"electrons": -1.125, "holes": 1.033}, "r2scan_gap_at_one_k_point_ev": 1.327, "largest_force_left_ev_angstrom": 0.094, "structure_from_learned_potential": {"lattice_angstrom": [[9.567, 5.524, 0.0], [-9.567, 5.524, 0.0], [0.0, 0.0, 46.708]], "sites_fractional": [["Ga", 0.0034, 0.5046, 0.6011], ["Ga", 0.1658, 0.8383, 0.6], ["Ga", 0.0001, 0.0029, 0.6028], ["Ga", 0.1663, 0.3349, 0.6018], ["Ga", 0.3345, 0.6715, 0.6007], ["Ga", 0.3321, 0.1701, 0.5986], ["Ga", 0.499, 0.5001, 0.5991], ["Ga", 0.6652, 0.8329, 0.5998], ["Ga", 0.4994, 0.0056, 0.5987], ["Ga", 0.6674, 0.3341, 0.6001], ["Ga", 0.8321, 0.6696, 0.5995], ["Ga", 0.8364, 0.1714, 0.602], ["N", 0.1672, 0.6712, 0.5872], ["N", 0.3317, 0.0029, 0.5858], ["N", 0.1632, 0.1677, 0.5867], ["N", 0.3316, 0.5027, 0.5873], ["N", 0.5002, 0.8371, 0.5865], ["N", 0.5015, 0.3347, 0.586], ["N", 0.6647, 0.6669, 0.5859], ["N", 0.8334, 0.0023, 0.5882], ["N", 0.6702, 0.1681, 0.5865], ["N", 0.8358, 0.5035, 0.5872], ["N", 0.9991, 0.8377, 0.5869], ["N", 0.0022, 0.3377, 0.5872], ["Ga", 0.1666, 0.667, 0.5453], ["Ga", 0.3329, 0.0002, 0.5446], ["Ga", 0.1654, 0.1665, 0.5453], ["Ga", 0.3325, 0.5, 0.5454], ["Ga", 0.4999, 0.8335, 0.545], ["Ga", 0.5005, 0.3334, 0.5447], ["Ga", 0.6664, 0.6667, 0.5447], ["Ga", 0.8339, 0.0008, 0.5459], ["Ga", 0.6678, 0.1669, 0.5451], ["Ga", 0.834, 0.5005, 0.5454], ["Ga", 0.0, 0.8346, 0.5453], ["Ga", 0.0005, 0.3338, 0.5456], ["N", 0.0, 0.5, 0.5314], ["N", 0.1667, 0.8333, 0.5314], ["N", 0.0, 0.0, 0.5314], ["N", 0.1667, 0.3333, 0.5314], ["N", 0.3333, 0.6667, 0.5314], ["N", 0.3333, 0.1667, 0.5314], ["N", 0.5, 0.5, 0.5314], ["N", 0.6667, 0.8333, 0.5314], ["N", 0.5, 0.0, 0.5314], ["N", 0.6667, 0.3333, 0.5314], ["N", 0.8333, 0.6667, 0.5314], ["N", 0.8333, 0.1667, 0.5314], ["Ga", 0.0, 0.5, 0.4895], ["Ga", 0.1667, 0.8333, 0.4895], ["Ga", 0.0, 0.0, 0.4895], ["Ga", 0.1667, 0.3333, 0.4895], ["Ga", 0.3333, 0.6667, 0.4895], ["Ga", 0.3333, 0.1667, 0.4895], ["Ga", 0.5, 0.5, 0.4895], ["Ga", 0.6667, 0.8333, 0.4895], ["Ga", 0.5, 0.0, 0.4895], ["Ga", 0.6667, 0.3333, 0.4895], ["Ga", 0.8333, 0.6667, 0.4895], ["Ga", 0.8333, 0.1667, 0.4895], ["N", 0.1667, 0.6667, 0.4758], ["N", 0.3333, 1.0, 0.4758], ["N", 0.1667, 0.1667, 0.4758], ["N", 0.3333, 0.5, 0.4758], ["N", 0.5, 0.8333, 0.4758], ["N", 0.5, 0.3333, 0.4758], ["N", 0.6667, 0.6667, 0.4758], ["N", 0.8333, 1.0, 0.4758], ["N", 0.6667, 0.1667, 0.4758], ["N", 0.8333, 0.5, 0.4758], ["N", 0.0, 0.8333, 0.4758], ["N", 1.0, 0.3333, 0.4758], ["Ga", 0.1667, 0.6667, 0.4339], ["Ga", 0.3333, 1.0, 0.4339], ["Ga", 0.1667, 0.1667, 0.4339], ["Ga", 0.3333, 0.5, 0.4339], ["Ga", 0.5, 0.8333, 0.4339], ["Ga", 0.5, 0.3333, 0.4339], ["Ga", 0.6667, 0.6667, 0.4339], ["Ga", 0.8333, 1.0, 0.4339], ["Ga", 0.6667, 0.1667, 0.4339], ["Ga", 0.8333, 0.5, 0.4339], ["Ga", 0.0, 0.8333, 0.4339], ["Ga", 1.0, 0.3333, 0.4339], ["N", 0.0, 0.5, 0.4202], ["N", 0.1667, 0.8333, 0.4202], ["N", 0.0, 0.0, 0.4202], ["N", 0.1667, 0.3333, 0.4202], ["N", 0.3333, 0.6667, 0.4202], ["N", 0.3333, 0.1667, 0.4202], ["N", 0.5, 0.5, 0.4202], ["N", 0.6667, 0.8333, 0.4202], ["N", 0.5, 0.0, 0.4202], ["N", 0.6667, 0.3333, 0.4202], ["N", 0.8333, 0.6667, 0.4202], ["N", 0.8333, 0.1667, 0.4202], ["Ga", 0.0, 0.5, 0.3783], ["Ga", 0.1667, 0.8333, 0.3783], ["Ga", 0.0, 0.0, 0.3783], ["Ga", 0.1667, 0.3333, 0.3783], ["Ga", 0.3333, 0.6667, 0.3783], ["Ga", 0.3333, 0.1667, 0.3783], ["Ga", 0.5, 0.5, 0.3783], ["Ga", 0.6667, 0.8333, 0.3783], ["Ga", 0.5, 0.0, 0.3783], ["Ga", 0.6667, 0.3333, 0.3783], ["Ga", 0.8333, 0.6667, 0.3783], ["Ga", 0.8333, 0.1667, 0.3783], ["N", 0.1667, 0.6667, 0.3646], ["N", 0.3333, 1.0, 0.3646], ["N", 0.1667, 0.1667, 0.3646], ["N", 0.3333, 0.5, 0.3646], ["N", 0.5, 0.8333, 0.3646], ["N", 0.5, 0.3333, 0.3646], ["N", 0.6667, 0.6667, 0.3646], ["N", 0.8333, 1.0, 0.3646], ["N", 0.6667, 0.1667, 0.3646], ["N", 0.8333, 0.5, 0.3646], ["N", 0.0, 0.8333, 0.3646], ["N", 1.0, 0.3333, 0.3646], ["H", 0.3333, 1.0, 0.3427], ["H", 0.1667, 0.1667, 0.3427], ["H", 0.3333, 0.5, 0.3427], ["H", 0.5, 0.8333, 0.3427], ["H", 0.6667, 0.6667, 0.3427], ["H", 0.6667, 0.1667, 0.3427], ["H", 0.8333, 0.5, 0.3427], ["H", 0.0, 0.8333, 0.3427], ["H", 1.0, 0.3333, 0.3427], ["Ga", 0.0044, 0.4943, 0.002], ["Ga", 0.1708, 0.8331, 0.0011], ["Ga", 0.9996, 0.9949, 0.9996], ["Ga", 0.1679, 0.3298, 0.9988], ["Ga", 0.3341, 0.6621, 0.9988], ["Ga", 0.3364, 0.1638, 0.0008], ["Ga", 0.5011, 0.493, 0.0005], ["Ga", 0.6688, 0.8298, 0.9988], ["Ga", 0.5008, 0.9962, 0.9996], ["Ga", 0.6655, 0.3269, 0.9993], ["Ga", 0.8348, 0.6648, 0.0012], ["Ga", 0.8322, 0.1659, 0.9977], ["N", 0.1703, 0.6632, 0.0142], ["N", 0.3357, 0.9986, 0.0148], ["N", 0.1662, 0.1628, 0.0129], ["N", 0.3332, 0.4954, 0.0135], ["N", 0.5011, 0.8272, 0.0127], ["N", 0.5021, 0.3291, 0.0145], ["N", 0.6678, 0.6639, 0.014], ["N", 0.8333, 0.9978, 0.0123], ["N", 0.6676, 0.1628, 0.0142], ["N", 0.835, 0.496, 0.013], ["N", 0.0013, 0.8321, 0.0146], ["N", 0.0024, 0.3277, 0.014], ["Ga", 0.1678, 0.6664, 0.0556], ["Ga", 0.3341, 0.0001, 0.0557], ["Ga", 0.1666, 0.1664, 0.055], ["Ga", 0.333, 0.4994, 0.0551], ["Ga", 0.5001, 0.8325, 0.0548], ["Ga", 0.5007, 0.3328, 0.0557], ["Ga", 0.6667, 0.6667, 0.0554], ["Ga", 0.8331, 0.0001, 0.0545], ["Ga", 0.667, 0.1661, 0.0552], ["Ga", 0.833, 0.499, 0.0552], ["Ga", 0.0005, 0.8337, 0.0557], ["Ga", 0.0002, 0.3317, 0.0554], ["N", 0.0, 0.5, 0.0693], ["N", 0.1667, 0.8333, 0.0693], ["N", 0.0, 0.0, 0.0693], ["N", 0.1667, 0.3333, 0.0693], ["N", 0.3333, 0.6667, 0.0693], ["N", 0.3333, 0.1667, 0.0693], ["N", 0.5, 0.5, 0.0693], ["N", 0.6667, 0.8333, 0.0693], ["N", 0.5, 0.0, 0.0693], ["N", 0.6667, 0.3333, 0.0693], ["N", 0.8333, 0.6667, 0.0693], ["N", 0.8333, 0.1667, 0.0693], ["Ga", 0.0, 0.5, 0.1112], ["Ga", 0.1667, 0.8333, 0.1112], ["Ga", 0.0, 0.0, 0.1112], ["Ga", 0.1667, 0.3333, 0.1112], ["Ga", 0.3333, 0.6667, 0.1112], ["Ga", 0.3333, 0.1667, 0.1112], ["Ga", 0.5, 0.5, 0.1112], ["Ga", 0.6667, 0.8333, 0.1112], ["Ga", 0.5, 0.0, 0.1112], ["Ga", 0.6667, 0.3333, 0.1112], ["Ga", 0.8333, 0.6667, 0.1112], ["Ga", 0.8333, 0.1667, 0.1112], ["N", 0.1667, 0.6667, 0.1249], ["N", 0.3333, 1.0, 0.1249], ["N", 0.1667, 0.1667, 0.1249], ["N", 0.3333, 0.5, 0.1249], ["N", 0.5, 0.8333, 0.1249], ["N", 0.5, 0.3333, 0.1249], ["N", 0.6667, 0.6667, 0.1249], ["N", 0.8333, 1.0, 0.1249], ["N", 0.6667, 0.1667, 0.1249], ["N", 0.8333, 0.5, 0.1249], ["N", 0.0, 0.8333, 0.1249], ["N", 1.0, 0.3333, 0.1249], ["Ga", 0.1667, 0.6667, 0.1668], ["Ga", 0.3333, 1.0, 0.1668], ["Ga", 0.1667, 0.1667, 0.1668], ["Ga", 0.3333, 0.5, 0.1668], ["Ga", 0.5, 0.8333, 0.1668], ["Ga", 0.5, 0.3333, 0.1668], ["Ga", 0.6667, 0.6667, 0.1668], ["Ga", 0.8333, 1.0, 0.1668], ["Ga", 0.6667, 0.1667, 0.1668], ["Ga", 0.8333, 0.5, 0.1668], ["Ga", 0.0, 0.8333, 0.1668], ["Ga", 1.0, 0.3333, 0.1668], ["N", 0.0, 0.5, 0.1805], ["N", 0.1667, 0.8333, 0.1805], ["N", 0.0, 0.0, 0.1805], ["N", 0.1667, 0.3333, 0.1805], ["N", 0.3333, 0.6667, 0.1805], ["N", 0.3333, 0.1667, 0.1805], ["N", 0.5, 0.5, 0.1805], ["N", 0.6667, 0.8333, 0.1805], ["N", 0.5, 0.0, 0.1805], ["N", 0.6667, 0.3333, 0.1805], ["N", 0.8333, 0.6667, 0.1805], ["N", 0.8333, 0.1667, 0.1805], ["Ga", 0.0, 0.5, 0.2224], ["Ga", 0.1667, 0.8333, 0.2224], ["Ga", 0.0, 0.0, 0.2224], ["Ga", 0.1667, 0.3333, 0.2224], ["Ga", 0.3333, 0.6667, 0.2224], ["Ga", 0.3333, 0.1667, 0.2224], ["Ga", 0.5, 0.5, 0.2224], ["Ga", 0.6667, 0.8333, 0.2224], ["Ga", 0.5, 0.0, 0.2224], ["Ga", 0.6667, 0.3333, 0.2224], ["Ga", 0.8333, 0.6667, 0.2224], ["Ga", 0.8333, 0.1667, 0.2224], ["N", 0.1667, 0.6667, 0.2361], ["N", 0.3333, 1.0, 0.2361], ["N", 0.1667, 0.1667, 0.2361], ["N", 0.3333, 0.5, 0.2361], ["N", 0.5, 0.8333, 0.2361], ["N", 0.5, 0.3333, 0.2361], ["N", 0.6667, 0.6667, 0.2361], ["N", 0.8333, 1.0, 0.2361], ["N", 0.6667, 0.1667, 0.2361], ["N", 0.8333, 0.5, 0.2361], ["N", 0.0, 0.8333, 0.2361], ["N", 1.0, 0.3333, 0.2361], ["H", 0.3333, 1.0, 0.258], ["H", 0.1667, 0.1667, 0.258], ["H", 0.3333, 0.5, 0.258], ["H", 0.5, 0.8333, 0.258], ["H", 0.6667, 0.6667, 0.258], ["H", 0.6667, 0.1667, 0.258], ["H", 0.8333, 0.5, 0.258], ["H", 0.0, 0.8333, 0.258], ["H", 1.0, 0.3333, 0.258], ["O", 0.0191, 0.6779, 0.6838], ["O", 0.8243, 0.6944, 0.6383], ["O", 0.9945, 0.7703, 0.7353], ["O", 0.8121, 0.7412, 0.6909], ["O", 0.3319, 0.0407, 0.9121], ["Sn", 0.6463, 0.6496, 0.6637], ["O", 0.7551, 0.8412, 0.747], ["O", 0.868, 0.2033, 0.6412], ["O", 0.8901, 0.4816, 0.7433], ["O", 0.347, 0.5198, 0.91], ["O", 0.4937, 0.9858, 0.9615], ["Ga", 0.1445, 0.3889, 0.7798], ["O", 0.7564, 0.4684, 0.6876], ["O", 0.6002, 0.8945, 0.8465], ["Sn", 0.9828, 0.6167, 0.8827], ["O", 0.4887, 0.4816, 0.6903], ["Sn", 0.5095, 0.863, 0.6627], ["Sn", 0.7952, 0.0223, 0.8277], ["Sn", 0.49, 0.1297, 0.9382], ["O", 0.996, 0.3307, 0.9107], ["Sn", 0.1783, 0.6584, 0.6694], ["O", 0.4947, 0.489, 0.6385], ["O", 0.0938, 0.7289, 0.8455], ["O", 0.9874, 0.7715, 0.9106], ["O", 0.6467, 0.189, 0.9098], ["O", 0.3719, 0.0958, 0.7459], ["O", 0.3375, 0.8566, 0.6824], ["O", 0.3296, 0.1736, 0.6378], ["Sn", 0.9342, 0.7404, 0.8233], ["Sn", 0.5726, 0.3663, 0.7117], ["O", 0.8618, 0.6837, 0.9618], ["O", 0.9936, 0.0041, 0.6431], ["Sn", 0.5553, 0.0927, 0.7494], ["Sn", 0.7312, 0.7416, 0.8729], ["O", 0.6148, 0.2754, 0.7749], ["O", 0.8475, 0.1873, 0.9596], ["Sn", 0.8127, 0.3057, 0.9332], ["O", 0.6912, 0.542, 0.7383], ["O", 0.6333, 0.8047, 0.6388], ["Ga", 0.3405, 0.3271, 0.661], ["O", 0.655, 0.3043, 0.9603], ["O", 0.8288, 0.6364, 0.8601], ["O", 0.5117, 0.89, 0.7371], ["Sn", 0.855, 0.8268, 0.9352], ["Sn", 0.1436, 0.1074, 0.8104], ["O", 0.6769, 0.8068, 0.9586], ["O", 0.2949, 0.5635, 0.8445], ["O", 0.175, 0.8252, 0.963], ["O", 0.1427, 0.6322, 0.9118], ["O", 0.7588, 0.1123, 0.7459], ["Sn", 0.3472, 0.4466, 0.8696], ["Sn", 0.9894, 0.8375, 0.6664], ["Ga", 0.4701, 0.714, 0.834], ["Sn", 0.7142, 0.95, 0.7171], ["O", 0.8665, 0.4994, 0.9174], ["Sn", 0.9539, 0.8841, 0.7602], ["O", 0.2406, 0.5552, 0.6938], ["O", 0.8908, 0.1292, 0.8634], ["O", 0.6715, 0.3205, 0.6384], ["Ga", 0.8759, 0.6193, 0.7143], ["O", 0.0631, 0.9004, 0.7975], ["O", 0.1491, 0.2969, 0.8645], ["Ga", 0.4018, 0.5804, 0.7085], ["O", 0.1639, 0.981, 0.6885], ["O", 0.6981, 0.1205, 0.8144], ["Ga", 0.0205, 0.0841, 0.8799], ["O", 0.0718, 0.3365, 0.7447], ["O", 0.8634, 0.9204, 0.8967], ["O", 0.5737, 0.4745, 0.7898], ["Ga", 0.9987, 0.3212, 0.87], ["Sn", 0.2433, 0.1356, 0.72], ["Sn", 0.4227, 0.276, 0.7781], ["O", 0.99, 0.4707, 0.8582], ["O", 0.6575, 0.2442, 0.7192], ["Sn", 0.1318, 0.5831, 0.8232], ["O", 0.1268, 0.0442, 0.8529], ["Sn", 0.3329, 0.023, 0.663], ["O", 0.3354, 0.6974, 0.64], ["O", 0.3345, 0.1658, 0.9612], ["O", 0.337, 0.631, 0.9585], ["Sn", 0.4039, 0.7679, 0.7728], ["O", 0.4162, 0.2045, 0.6883], ["O", 0.5082, 0.4829, 0.962], ["O", 0.352, 0.7842, 0.8191], ["O", 0.5462, 0.738, 0.7956], ["O", 0.54, 0.6191, 0.8569], ["O", 0.8094, 0.7027, 0.7848], ["O", 0.0129, 0.5102, 0.6414], ["O", 0.2499, 0.3045, 0.7909], ["Sn", 0.0075, 0.1801, 0.669], ["O", 0.1757, 0.3201, 0.6411], ["Sn", 0.1668, 0.4783, 0.9333], ["O", 0.4804, 0.004, 0.638], ["Sn", 0.5072, 0.6287, 0.94], ["O", 0.1729, 0.3196, 0.9581], ["O", 0.4588, 0.9706, 0.7834], ["Sn", 0.027, 0.6695, 0.9426], ["O", 0.9231, 0.5656, 0.8052], ["O", 0.826, 0.8506, 0.8371], ["O", 0.669, 0.6734, 0.9128], ["O", 0.2188, 0.5971, 0.7805], ["O", 0.0446, 0.3837, 0.8108], ["Ga", 0.1763, 0.1546, 0.9446], ["Sn", 0.6169, 0.649, 0.767], ["O", 0.9377, 0.319, 0.6907], ["Sn", 0.8915, 0.3073, 0.7328], ["O", 0.4247, 0.3226, 0.8696], ["Sn", 0.3137, 0.1193, 0.8765], ["O", 0.1622, 0.142, 0.9061], ["O", 0.1592, 0.8544, 0.6397], ["O", 0.6507, 0.0215, 0.6849], ["O", 0.1031, 0.0758, 0.751], ["O", 0.1973, 0.2464, 0.69], ["O", 0.9065, 0.0353, 0.6988], ["O", 0.4026, 0.3335, 0.7373], ["O", 0.4411, 0.6158, 0.7465], ["O", 0.006, 0.9969, 0.9586], ["Sn", 0.4971, 0.9984, 0.8263], ["O", 0.9521, 0.0728, 0.8], ["Sn", 0.8297, 0.3604, 0.6622], ["Sn", 0.7679, 0.4822, 0.7767], ["O", 0.5554, 0.7418, 0.6908], ["O", 0.4136, 0.0384, 0.8574], ["O", 0.0221, 0.4946, 0.9617], ["O", 0.3383, 0.1391, 0.8092]]}, "structure_after_r2scan": {"lattice_angstrom": [[9.567, 5.524, 0.0], [-9.567, 5.524, 0.0], [0.0, 0.0, 46.708]], "sites_fractional": [["Ga", 0.002, 0.5033, 0.601], ["Ga", 0.1641, 0.8367, 0.5999], ["Ga", 0.9987, 0.0019, 0.6028], ["Ga", 0.1649, 0.3338, 0.6017], ["Ga", 0.333, 0.6703, 0.6008], ["Ga", 0.3306, 0.1688, 0.5985], ["Ga", 0.4976, 0.4989, 0.5992], ["Ga", 0.664, 0.832, 0.5998], ["Ga", 0.4981, 0.0046, 0.5987], ["Ga", 0.6658, 0.3328, 0.6001], ["Ga", 0.8305, 0.6682, 0.5995], ["Ga", 0.8352, 0.1702, 0.6018], ["N", 0.166, 0.6701, 0.5873], ["N", 0.3303, 0.0016, 0.586], ["N", 0.1619, 0.1668, 0.5867], ["N", 0.3305, 0.5017, 0.5874], ["N", 0.4989, 0.8362, 0.5867], ["N", 0.5, 0.3336, 0.5861], ["N", 0.6633, 0.666, 0.586], ["N", 0.8322, 0.0013, 0.5882], ["N", 0.6689, 0.1672, 0.5866], ["N", 0.8345, 0.5024, 0.5873], ["N", 0.9977, 0.8366, 0.587], ["N", 0.0011, 0.3367, 0.5872], ["Ga", 0.1664, 0.6669, 0.5453], ["Ga", 0.3328, 0.0001, 0.5445], ["Ga", 0.1652, 0.1665, 0.5452], ["Ga", 0.3323, 0.4999, 0.5454], ["Ga", 0.4998, 0.8335, 0.545], ["Ga", 0.5004, 0.3334, 0.5447], ["Ga", 0.6662, 0.6666, 0.5447], ["Ga", 0.8338, 0.0007, 0.5458], ["Ga", 0.6677, 0.1668, 0.545], ["Ga", 0.8339, 0.5004, 0.5453], ["Ga", 0.9998, 0.8345, 0.5453], ["Ga", 0.0004, 0.3338, 0.5455], ["N", 0.0, 0.5, 0.5314], ["N", 0.1667, 0.8333, 0.5314], ["N", 0.0, 0.0, 0.5314], ["N", 0.1667, 0.3333, 0.5314], ["N", 0.3333, 0.6667, 0.5314], ["N", 0.3333, 0.1667, 0.5314], ["N", 0.5, 0.5, 0.5314], ["N", 0.6667, 0.8333, 0.5314], ["N", 0.5, 0.0, 0.5314], ["N", 0.6667, 0.3333, 0.5314], ["N", 0.8333, 0.6667, 0.5314], ["N", 0.8333, 0.1667, 0.5314], ["Ga", 0.0, 0.5, 0.4895], ["Ga", 0.1667, 0.8333, 0.4895], ["Ga", 0.0, 0.0, 0.4895], ["Ga", 0.1667, 0.3333, 0.4895], ["Ga", 0.3333, 0.6667, 0.4895], ["Ga", 0.3333, 0.1667, 0.4895], ["Ga", 0.5, 0.5, 0.4895], ["Ga", 0.6667, 0.8333, 0.4895], ["Ga", 0.5, 0.0, 0.4895], ["Ga", 0.6667, 0.3333, 0.4895], ["Ga", 0.8333, 0.6667, 0.4895], ["Ga", 0.8333, 0.1667, 0.4895], ["N", 0.1667, 0.6667, 0.4758], ["N", 0.3333, 1.0, 0.4758], ["N", 0.1667, 0.1667, 0.4758], ["N", 0.3333, 0.5, 0.4758], ["N", 0.5, 0.8333, 0.4758], ["N", 0.5, 0.3333, 0.4758], ["N", 0.6667, 0.6667, 0.4758], ["N", 0.8333, 1.0, 0.4758], ["N", 0.6667, 0.1667, 0.4758], ["N", 0.8333, 0.5, 0.4758], ["N", 0.0, 0.8333, 0.4758], ["N", 1.0, 0.3333, 0.4758], ["Ga", 0.1667, 0.6667, 0.4339], ["Ga", 0.3333, 1.0, 0.4339], ["Ga", 0.1667, 0.1667, 0.4339], ["Ga", 0.3333, 0.5, 0.4339], ["Ga", 0.5, 0.8333, 0.4339], ["Ga", 0.5, 0.3333, 0.4339], ["Ga", 0.6667, 0.6667, 0.4339], ["Ga", 0.8333, 1.0, 0.4339], ["Ga", 0.6667, 0.1667, 0.4339], ["Ga", 0.8333, 0.5, 0.4339], ["Ga", 0.0, 0.8333, 0.4339], ["Ga", 1.0, 0.3333, 0.4339], ["N", 0.0, 0.5, 0.4202], ["N", 0.1667, 0.8333, 0.4202], ["N", 0.0, 0.0, 0.4202], ["N", 0.1667, 0.3333, 0.4202], ["N", 0.3333, 0.6667, 0.4202], ["N", 0.3333, 0.1667, 0.4202], ["N", 0.5, 0.5, 0.4202], ["N", 0.6667, 0.8333, 0.4202], ["N", 0.5, 0.0, 0.4202], ["N", 0.6667, 0.3333, 0.4202], ["N", 0.8333, 0.6667, 0.4202], ["N", 0.8333, 0.1667, 0.4202], ["Ga", 0.0, 0.5, 0.3783], ["Ga", 0.1667, 0.8333, 0.3783], ["Ga", 0.0, 0.0, 0.3783], ["Ga", 0.1667, 0.3333, 0.3783], ["Ga", 0.3333, 0.6667, 0.3783], ["Ga", 0.3333, 0.1667, 0.3783], ["Ga", 0.5, 0.5, 0.3783], ["Ga", 0.6667, 0.8333, 0.3783], ["Ga", 0.5, 0.0, 0.3783], ["Ga", 0.6667, 0.3333, 0.3783], ["Ga", 0.8333, 0.6667, 0.3783], ["Ga", 0.8333, 0.1667, 0.3783], ["N", 0.1667, 0.6667, 0.3646], ["N", 0.3333, 1.0, 0.3646], ["N", 0.1667, 0.1667, 0.3646], ["N", 0.3333, 0.5, 0.3646], ["N", 0.5, 0.8333, 0.3646], ["N", 0.5, 0.3333, 0.3646], ["N", 0.6667, 0.6667, 0.3646], ["N", 0.8333, 1.0, 0.3646], ["N", 0.6667, 0.1667, 0.3646], ["N", 0.8333, 0.5, 0.3646], ["N", 0.0, 0.8333, 0.3646], ["N", 1.0, 0.3333, 0.3646], ["H", 0.3333, 1.0, 0.3427], ["H", 0.1667, 0.1667, 0.3427], ["H", 0.3333, 0.5, 0.3427], ["H", 0.5, 0.8333, 0.3427], ["H", 0.6667, 0.6667, 0.3427], ["H", 0.6667, 0.1667, 0.3427], ["H", 0.8333, 0.5, 0.3427], ["H", 0.0, 0.8333, 0.3427], ["H", 1.0, 0.3333, 0.3427], ["Ga", 0.0041, 0.4966, 0.0022], ["Ga", 0.1704, 0.8348, 0.0014], ["Ga", 0.9992, 0.9968, 1.0], ["Ga", 0.1678, 0.3321, 0.9991], ["Ga", 0.3338, 0.6638, 0.9994], ["Ga", 0.3359, 0.1655, 0.0008], ["Ga", 0.5011, 0.4953, 0.0007], ["Ga", 0.6686, 0.832, 0.9993], ["Ga", 0.5007, 0.9985, 0.9999], ["Ga", 0.6652, 0.3287, 0.9998], ["Ga", 0.8346, 0.6671, 0.0014], ["Ga", 0.8322, 0.1682, 0.9983], ["N", 0.1702, 0.6651, 0.0143], ["N", 0.3354, 0.0004, 0.0147], ["N", 0.1662, 0.1649, 0.0128], ["N", 0.3332, 0.4971, 0.0136], ["N", 0.5009, 0.8294, 0.0127], ["N", 0.5016, 0.3309, 0.0145], ["N", 0.6678, 0.6658, 0.0141], ["N", 0.8334, 1.0, 0.0124], ["N", 0.6675, 0.1647, 0.0144], ["N", 0.8349, 0.4982, 0.013], ["N", 0.0013, 0.834, 0.0147], ["N", 0.0026, 0.3302, 0.014], ["Ga", 0.1679, 0.6667, 0.0558], ["Ga", 0.3341, 0.0004, 0.0558], ["Ga", 0.1666, 0.1667, 0.0552], ["Ga", 0.3329, 0.4995, 0.0553], ["Ga", 0.5001, 0.8328, 0.055], ["Ga", 0.5005, 0.333, 0.0558], ["Ga", 0.6667, 0.6668, 0.0556], ["Ga", 0.8331, 0.0003, 0.0548], ["Ga", 0.6669, 0.1663, 0.0554], ["Ga", 0.833, 0.4993, 0.0554], ["Ga", 0.0004, 0.8339, 0.0559], ["Ga", 0.0003, 0.3321, 0.0555], ["N", 0.0, 0.5, 0.0693], ["N", 0.1667, 0.8333, 0.0693], ["N", 0.0, 0.0, 0.0693], ["N", 0.1667, 0.3333, 0.0693], ["N", 0.3333, 0.6667, 0.0693], ["N", 0.3333, 0.1667, 0.0693], ["N", 0.5, 0.5, 0.0693], ["N", 0.6667, 0.8333, 0.0693], ["N", 0.5, 0.0, 0.0693], ["N", 0.6667, 0.3333, 0.0693], ["N", 0.8333, 0.6667, 0.0693], ["N", 0.8333, 0.1667, 0.0693], ["Ga", 0.0, 0.5, 0.1112], ["Ga", 0.1667, 0.8333, 0.1112], ["Ga", 0.0, 0.0, 0.1112], ["Ga", 0.1667, 0.3333, 0.1112], ["Ga", 0.3333, 0.6667, 0.1112], ["Ga", 0.3333, 0.1667, 0.1112], ["Ga", 0.5, 0.5, 0.1112], ["Ga", 0.6667, 0.8333, 0.1112], ["Ga", 0.5, 0.0, 0.1112], ["Ga", 0.6667, 0.3333, 0.1112], ["Ga", 0.8333, 0.6667, 0.1112], ["Ga", 0.8333, 0.1667, 0.1112], ["N", 0.1667, 0.6667, 0.1249], ["N", 0.3333, 1.0, 0.1249], ["N", 0.1667, 0.1667, 0.1249], ["N", 0.3333, 0.5, 0.1249], ["N", 0.5, 0.8333, 0.1249], ["N", 0.5, 0.3333, 0.1249], ["N", 0.6667, 0.6667, 0.1249], ["N", 0.8333, 1.0, 0.1249], ["N", 0.6667, 0.1667, 0.1249], ["N", 0.8333, 0.5, 0.1249], ["N", 0.0, 0.8333, 0.1249], ["N", 1.0, 0.3333, 0.1249], ["Ga", 0.1667, 0.6667, 0.1668], ["Ga", 0.3333, 1.0, 0.1668], ["Ga", 0.1667, 0.1667, 0.1668], ["Ga", 0.3333, 0.5, 0.1668], ["Ga", 0.5, 0.8333, 0.1668], ["Ga", 0.5, 0.3333, 0.1668], ["Ga", 0.6667, 0.6667, 0.1668], ["Ga", 0.8333, 1.0, 0.1668], ["Ga", 0.6667, 0.1667, 0.1668], ["Ga", 0.8333, 0.5, 0.1668], ["Ga", 0.0, 0.8333, 0.1668], ["Ga", 1.0, 0.3333, 0.1668], ["N", 0.0, 0.5, 0.1805], ["N", 0.1667, 0.8333, 0.1805], ["N", 0.0, 0.0, 0.1805], ["N", 0.1667, 0.3333, 0.1805], ["N", 0.3333, 0.6667, 0.1805], ["N", 0.3333, 0.1667, 0.1805], ["N", 0.5, 0.5, 0.1805], ["N", 0.6667, 0.8333, 0.1805], ["N", 0.5, 0.0, 0.1805], ["N", 0.6667, 0.3333, 0.1805], ["N", 0.8333, 0.6667, 0.1805], ["N", 0.8333, 0.1667, 0.1805], ["Ga", 0.0, 0.5, 0.2224], ["Ga", 0.1667, 0.8333, 0.2224], ["Ga", 0.0, 0.0, 0.2224], ["Ga", 0.1667, 0.3333, 0.2224], ["Ga", 0.3333, 0.6667, 0.2224], ["Ga", 0.3333, 0.1667, 0.2224], ["Ga", 0.5, 0.5, 0.2224], ["Ga", 0.6667, 0.8333, 0.2224], ["Ga", 0.5, 0.0, 0.2224], ["Ga", 0.6667, 0.3333, 0.2224], ["Ga", 0.8333, 0.6667, 0.2224], ["Ga", 0.8333, 0.1667, 0.2224], ["N", 0.1667, 0.6667, 0.2361], ["N", 0.3333, 1.0, 0.2361], ["N", 0.1667, 0.1667, 0.2361], ["N", 0.3333, 0.5, 0.2361], ["N", 0.5, 0.8333, 0.2361], ["N", 0.5, 0.3333, 0.2361], ["N", 0.6667, 0.6667, 0.2361], ["N", 0.8333, 1.0, 0.2361], ["N", 0.6667, 0.1667, 0.2361], ["N", 0.8333, 0.5, 0.2361], ["N", 0.0, 0.8333, 0.2361], ["N", 1.0, 0.3333, 0.2361], ["H", 0.3333, 1.0, 0.258], ["H", 0.1667, 0.1667, 0.258], ["H", 0.3333, 0.5, 0.258], ["H", 0.5, 0.8333, 0.258], ["H", 0.6667, 0.6667, 0.258], ["H", 0.6667, 0.1667, 0.258], ["H", 0.8333, 0.5, 0.258], ["H", 0.0, 0.8333, 0.258], ["H", 1.0, 0.3333, 0.258], ["O", 0.0158, 0.6759, 0.6842], ["O", 0.8207, 0.6909, 0.6385], ["O", 0.9887, 0.7633, 0.7363], ["O", 0.8083, 0.7397, 0.6912], ["O", 0.3335, 0.0439, 0.9117], ["Sn", 0.6427, 0.6478, 0.6636], ["O", 0.7485, 0.8384, 0.7468], ["O", 0.865, 0.2012, 0.6413], ["O", 0.8835, 0.4772, 0.7437], ["O", 0.3453, 0.5224, 0.9103], ["O", 0.492, 0.9899, 0.9617], ["Ga", 0.1368, 0.3871, 0.7805], ["O", 0.7527, 0.4659, 0.6878], ["O", 0.593, 0.8975, 0.8458], ["Sn", 0.9788, 0.622, 0.883], ["O", 0.4841, 0.479, 0.6906], ["Sn", 0.5055, 0.8608, 0.6624], ["Sn", 0.7896, 0.0278, 0.8276], ["Sn", 0.4893, 0.1335, 0.9383], ["O", 0.9917, 0.3347, 0.9112], ["Sn", 0.1748, 0.6573, 0.6693], ["O", 0.4918, 0.4867, 0.6387], ["O", 0.0864, 0.7319, 0.8451], ["O", 0.9871, 0.7777, 0.9106], ["O", 0.6466, 0.1921, 0.9103], ["O", 0.3623, 0.0853, 0.7449], ["O", 0.334, 0.8548, 0.6826], ["O", 0.3239, 0.1698, 0.6379], ["Sn", 0.9229, 0.7382, 0.8233], ["Sn", 0.5678, 0.3635, 0.7112], ["O", 0.8613, 0.6894, 0.9619], ["O", 0.9901, 0.0016, 0.6433], ["Sn", 0.5467, 0.0876, 0.7486], ["Sn", 0.7272, 0.7476, 0.8731], ["O", 0.6063, 0.2715, 0.7747], ["O", 0.8443, 0.1911, 0.9601], ["Sn", 0.8112, 0.3106, 0.9338], ["O", 0.6845, 0.5384, 0.7384], ["O", 0.6309, 0.8032, 0.639], ["Ga", 0.3355, 0.3234, 0.6608], ["O", 0.6538, 0.3087, 0.9606], ["O", 0.8229, 0.6404, 0.8609], ["O", 0.5046, 0.8848, 0.7365], ["Sn", 0.8538, 0.8323, 0.9353], ["Sn", 0.1365, 0.1047, 0.8097], ["O", 0.6758, 0.8106, 0.9589], ["O", 0.2892, 0.5651, 0.8448], ["O", 0.1723, 0.8274, 0.9632], ["O", 0.1405, 0.6367, 0.9117], ["O", 0.7506, 0.1075, 0.7459], ["Sn", 0.3435, 0.4505, 0.87], ["Sn", 0.985, 0.8335, 0.6661], ["Ga", 0.4637, 0.7156, 0.8338], ["Sn", 0.7091, 0.9473, 0.7168], ["O", 0.863, 0.504, 0.9175], ["Sn", 0.9467, 0.8796, 0.7598], ["O", 0.2341, 0.5548, 0.6948], ["O", 0.8854, 0.1331, 0.8634], ["O", 0.6689, 0.3191, 0.6386], ["Ga", 0.8717, 0.6159, 0.7143], ["O", 0.0528, 0.8975, 0.7976], ["O", 0.1438, 0.3027, 0.867], ["Ga", 0.3963, 0.5776, 0.7082], ["O", 0.1586, 0.9762, 0.6885], ["O", 0.6915, 0.1259, 0.8149], ["Ga", 0.0191, 0.0927, 0.8799], ["O", 0.0609, 0.3299, 0.7459], ["O", 0.8623, 0.9258, 0.8966], ["O", 0.5664, 0.4724, 0.7901], ["Ga", 0.9914, 0.3248, 0.8707], ["Sn", 0.2378, 0.1309, 0.7198], ["Sn", 0.4166, 0.275, 0.7781], ["O", 0.9862, 0.4759, 0.8588], ["O", 0.6508, 0.2404, 0.7191], ["Sn", 0.1273, 0.5859, 0.8237], ["O", 0.1235, 0.0515, 0.8525], ["Sn", 0.3283, 0.0199, 0.6629], ["O", 0.3323, 0.6942, 0.6403], ["O", 0.3326, 0.1688, 0.9611], ["O", 0.3353, 0.6339, 0.9589], ["Sn", 0.396, 0.7641, 0.7721], ["O", 0.4118, 0.201, 0.6881], ["O", 0.507, 0.4875, 0.9621], ["O", 0.3432, 0.7838, 0.819], ["O", 0.5371, 0.7343, 0.7953], ["O", 0.5354, 0.6245, 0.8575], ["O", 0.8003, 0.7013, 0.785], ["O", 0.0106, 0.5094, 0.6416], ["O", 0.2444, 0.3041, 0.7913], ["Sn", 0.0036, 0.1769, 0.6688], ["O", 0.1724, 0.3184, 0.6412], ["Sn", 0.1649, 0.4826, 0.9334], ["O", 0.4766, 0.0018, 0.6381], ["Sn", 0.5058, 0.6332, 0.9403], ["O", 0.1705, 0.3226, 0.9581], ["O", 0.4562, 0.9673, 0.783], ["Sn", 0.0251, 0.6734, 0.9426], ["O", 0.9101, 0.5616, 0.8058], ["O", 0.8174, 0.8521, 0.8368], ["O", 0.6671, 0.6787, 0.913], ["O", 0.212, 0.595, 0.7805], ["O", 0.0405, 0.3861, 0.8119], ["Ga", 0.1742, 0.1583, 0.9448], ["Sn", 0.6095, 0.6461, 0.7667], ["O", 0.9335, 0.3172, 0.691], ["Sn", 0.8834, 0.3026, 0.7327], ["O", 0.4182, 0.3243, 0.8692], ["Sn", 0.3087, 0.1217, 0.8767], ["O", 0.1586, 0.1399, 0.9063], ["O", 0.1557, 0.8505, 0.6399], ["O", 0.6462, 0.0193, 0.6847], ["O", 0.0989, 0.0712, 0.7514], ["O", 0.1929, 0.2436, 0.6903], ["O", 0.9031, 0.0358, 0.6993], ["O", 0.3973, 0.3278, 0.7373], ["O", 0.4336, 0.6103, 0.7464], ["O", 0.0041, 0.0008, 0.9588], ["Sn", 0.4893, 0.9992, 0.8259], ["O", 0.947, 0.0777, 0.8004], ["Sn", 0.828, 0.3593, 0.6619], ["Sn", 0.7594, 0.4782, 0.7764], ["O", 0.5503, 0.7388, 0.6908], ["O", 0.4083, 0.0415, 0.857], ["O", 0.0211, 0.4986, 0.9618], ["O", 0.3303, 0.1329, 0.8079]]}, "definitions": "The barrier for holes is the channel's valence edge less the insulator's, and that for electrons is the insulator's conduction edge less the channel's. By our own rule, the glass's valence edge passes over one filled level for every 20 anions, which in oxides usually puts it 0.2 to 0.7 eV under the highest, and with nitrogen can put it further. Its conduction edge passes over up to as many empty levels that are spread over fewer than ten atoms.", "notes_on_the_results": {"known_limit": "Against 12 measured cases on GaN and SiC, ten of this method's conduction edges were within about 0.8 eV, as often high as low. MgO's was about 3 eV too low, and that of an oxide of Al and Ti 1.5 eV too high. So a change in the barrier for electrons between insulators was no better than predicting none. "}, "run_times": ["r²SCAN and HSE06 on the channel's crystal (4 atoms): 11 s on 16 vCPUs (Intel Xeon).", "melt, quench and vibrations of the glass with PET-MAD, 6 runs (116 atoms): 1,945 to 2,359 s each on 4 vCPUs (AMD EPYC, Intel Xeon).", "r²SCAN relaxation of the glass in the DFT code, 6 runs (116 atoms): 123 to 520 s each on 16 vCPUs (AMD EPYC, Intel Xeon).", "levels of the glass in the DFT code, once with HSE06 and twice with dielectric-dependent PBE0, 6 runs (116 atoms): 634 to 884 s each on 16 vCPUs (Intel Xeon).", "melt and quench of the insulator on the channel with PET-MAD, 10 runs (293 atoms): 682 to 1,850 s each on 16 vCPUs (AMD EPYC, Intel Xeon).", "r²SCAN relaxation of the stack in the DFT code, 10 runs (383 atoms): 362 to 618 s each on 16 vCPUs (AMD EPYC, Intel Xeon)."]}